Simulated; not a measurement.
{"formula": "SrMg5P4", "space_group": "P-3m1", "property": "elastic stiffness", "method": {"name": "r²SCAN, from the stresses under strains of about 1% with the atoms relaxed, at 0 K", "program": "dft", "known_error": "In our tests of r²SCAN on semiconductors and insulators without moments, the bulk modulus was typically 6% from the measured one (167 crystals), and the shear modulus 4%, mostly too high (57)."}, "notes": ["The constants are the independent ones, in Voigt's notation, with x along a and y in the plane of a and b.", "The first three moduli are a polycrystal's, as Hill's means of Reuss's and Voigt's bounds, and they give the sound speeds and the Debye temperature. The hydrostatic bulk modulus is a single crystal's, in the limit of zero pressure. The minimum conductivity is Cahill's estimate of what vibrations alone would carry in the same solid fully disordered, at high temperature, and isn't the crystal's.", "An elastically stable crystal can still have unstable vibrations.", "The remaining notes are on the crystal's structure and ground state.", "The gap in r²SCAN is typically 20 to 30% too narrow, by our tests."], "values": {"bulk_modulus_GPa": 61.9, "shear_modulus_GPa": 35.0, "young_modulus_GPa": 88.3, "poisson_ratio": 0.26, "elastically_stable": true, "elastic_constants_GPa": {"C11": 116, "C12": 50.1, "C13": 29.7, "C33": 110, "C44": 37.7, "C14": -12.0}, "density_g_per_cm3": 2.6, "hydrostatic_bulk_modulus_GPa": 61.7, "bulk_modulus_bounds_GPa": [61.7, 62.2], "shear_modulus_bounds_GPa": [32.9, 37.1], "universal_anisotropy_index": 0.64, "bulk_over_shear_modulus": 1.77, "young_moduli_along_x_y_z_GPa": [83.5, 83.5, 99.2], "linear_compressibilities_along_x_y_z_per_TPa": [4.88, 4.88, 6.47], "longitudinal_sound_speed_km_per_s": 6.47, "transverse_sound_speed_km_per_s": 3.67, "mean_sound_speed_km_per_s": 4.08, "debye_temperature_K": 438, "minimum_lattice_thermal_conductivity_W_per_m_K": 1.0}, "structure": {"cell": {"a": 4.221, "c": 13.795}, "sites": [["Sr", "1a", 0, 0, 0], ["Mg", "1b", 0, 0, 0.5], ["Mg", "2d", "1/3", "2/3", 0.1974], ["Mg", "2d", "1/3", "2/3", 0.666], ["P", "2d", "1/3", "2/3", 0.3894], ["P", "2d", "1/3", "2/3", 0.8585]], "relaxed_in": "r²SCAN", "starting_structure": "a calculated one, made by putting other elements into a structure from the Materials Project or the Crystallography Open Database and relaxing it with the learned potential PET-OMat"}, "ground_state": {"method": "r²SCAN", "program": "dft", "energy_above_hull_meV_per_atom": 25, "magnetic_order": "none"}, "run_times": {"this_property": ["r²SCAN relaxation in a fixed cell for the elastic constants, 4 runs (10 atoms, 144 k-points, 4 steps): 10 to 13 s each on 16 vCPUs, summing to 46 s.", "r²SCAN relaxation in a fixed cell for the elastic constants (10 atoms, 144 k-points, 2 steps): 9 s on 4 vCPUs (AMD EPYC).", "Together these used 13 vCPU-minutes."]}}